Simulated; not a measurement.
{"formula": "Y6O5F8", "space_group": "C222", "property": "effective masses", "method": {"name": "r²SCAN without spin–orbit coupling or phonons, as the bare bands' conductivity masses, averaged over each edge's carriers at 300 K", "program": "The DFT code and BoltzTraP2 26.3.1", "known_error": "In our tests against HSE06 with spin–orbit coupling, r²SCAN's mean masses were 8% off for the electrons of 12 semiconductors and 13% off for the holes of nine, which were mostly too light."}, "notes": ["A carrier's mass is the harmonic mean over directions.", "The distance to the next band is the least at one k-point, among the states within 0.1 eV of the edge.", "Values are capped at 50 mₑ. A heavier mass is only rough, and the interpolation's noise can make it far too light.", "Coordinates of k are in the reciprocal axes of the conventional cell.", "The remaining notes are on the crystal's structure and ground state.", "The gap in r²SCAN is typically 20 to 30% too narrow, by our tests."], "caution": "Some of these results are doubtful; see the notes after them.", "values": {"electron_mass_mₑ": 1.3, "electron_masses_by_direction_mₑ": {"along b": 1.1, "along c": 1.4, "along a": 1.4}, "electron_density_of_states_mass_mₑ": 1.2, "effective_density_of_conduction_states_at_300_K_per_cm3": 3.5e+19, "conduction_bottom_at": "zone-boundary point k = (0, 0, 0.5)", "distance_to_the_next_conduction_band_eV": 0.26, "hole_mass_mₑ": 1.9, "hole_masses_by_direction_mₑ": {"along a": 0.64, "along b": "over 50", "along c": "over 50"}, "hole_density_of_states_mass_mₑ": 7.8, "effective_density_of_valence_states_at_300_K_per_cm3": 5.5e+20, "valence_top_at": "zone-boundary point k = (0, 1, 0)", "distance_to_the_next_valence_band_eV": 0.17}, "structure": {"cell": {"a": 5.457, "b": 17.274, "c": 5.463}, "sites": [["Y", "4k", 0.25, 0.25, 0.7964], ["Y", "8l", 0.2318, 0.0877, 0.213], ["O", "2a", 0, 0, 0], ["O", "4g", 0, 0.1705, 0], ["O", "4g", 0, 0.3396, 0], ["F", "2b", 0, 0.5, 0], ["F", "2d", 0, 0, 0.5], ["F", "4h", 0, 0.1473, 0.5], ["F", "4h", 0, 0.2906, 0.5], ["F", "4h", 0, 0.4315, 0.5]], "relaxed_in": "r²SCAN", "starting_structure": "a calculated one from the Materials Project"}, "ground_state": {"method": "r²SCAN", "program": "dft", "energy_above_hull_meV_per_atom": 77, "magnetic_order": "none"}, "notes_on_the_results": {"notes": ["Holes, whose edge lies at the zone-boundary point k = (0, 1, 0): 0.64 mₑ along a, 370 along b and 820 along c, with a harmonic mean of 1.91. Their density-of-states mass, with all bands and valleys, is 7.80 mₑ. At the edge's own wavevector, the next band lies 0.26 eV lower. Among the states within 0.1 eV of the edge, that vertical distance falls to about 0.17 eV.", "HSE06 puts the conduction bottom at Γ, so the electrons' masses may differ from these.", "The remaining notes are on the crystal's structure and ground state.", "The crystal's relaxation began in space group C2 with 19 atoms in the primitive cell, and ended within 0.03 Å of the higher symmetry of space group C222.", "Another structure of this formula, one from the Materials Project in space group P2_1/c, lies 64 meV per atom below the crystal."]}, "run_times": {"this_property": ["r²SCAN single point with band energies, 5 runs (19 atoms, 36 k-points): from 12 s (bands at 74 k-points) to 29 s (bands at 320 k-points) on 16 vCPUs (AMD EPYC), summing to 2.0 min.", "BoltzTraP2, band interpolation and Boltzmann transport (19 atoms, 5 bands, 557 irreducible k-points): 7 s on 4 vCPUs (AMD EPYC).", "Together these used 33 vCPU-minutes."]}}